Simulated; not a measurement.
{"formula": "Rb5LiO2Te", "space_group": "P4/mmm", "property": "point defect", "of": {"defect": "Rb on Li's site"}, "method": {"name": "HSE06 supercell at one k-point, with the atoms held where r²SCAN+rVV10 left them after a search in PBEsol, and corrected for its size", "program": "VASP 6.6.1, with our DFT code for the band gap and the permittivities, and pydefect 0.10.1 for the correction", "known_error": "This sort of defect wasn't checked systematically, but donors' levels deeper than 0.1 eV were 0.3 eV from measured ones on average, and anion vacancies' 0.5 eV; it binds localised holes less deeply than our study in r²SCAN, by up to 2 eV in the widest gaps."}, "notes": ["Charges from +2 to −2 were calculated, in a supercell of 54 atoms whose images lie 12.3 Å apart. There, at one mean-value k-point, away from Γ, VASP relaxed 13 defect structures with PBEsol, and then, with r²SCAN+rVV10, the best at each charge that the defect held. A relaxation stops, often at its first step in the second functional, once it is predicted to gain under 4 meV more in the first or 8 meV in the second, and that gain is counted. One that runs out of steps may have up to 50 meV left. The size correction (after Kumagai and Oba) uses a static permittivity of 7.4 to 7.7 by axis.", "VASP then ran HSE06 on three of the defect's structures and on the perfect cell, with the atoms held. Those are the states that were stable in r²SCAN or might become so, and the hybrid hasn't tested any other charge. The valence-band top is the perfect cell's highest level, moved by r²SCAN's step from its k-point to the true top, and the gap of 2.0 eV is HSE06's by our DFT code. These values leave out spin–orbit coupling, which hardly changes the ground state's gap.", "An electron that might trap itself beside it wasn't sought.", "The remaining notes are on the crystal's structure and ground state.", "Without spin–orbit coupling, a narrow gap in r²SCAN+rVV10 of a compound of Sb, Te, Hg or Tl can be too wide as well as too narrow."], "caution": "Some of these results are doubtful; see the notes after them.", "values": {"stable_charges": null, "transition_levels": null}, "structure": {"cell": {"a": 5.541, "c": 9.422}, "sites": [["Rb", "1a", 0, 0, 0], ["Rb", "4i", 0, 0.5, 0.2624], ["Li", "1b", 0, 0, 0.5], ["O", "2g", 0, 0, 0.3127], ["Te", "1c", 0.5, 0.5, 0]], "relaxed_in": "r²SCAN+rVV10", "starting_structure": "a calculated one from the Alexandria database"}, "ground_state": {"method": "r²SCAN+rVV10", "program": "our DFT code", "energy_above_hull_meV_per_atom": 41, "magnetic_order": "none"}, "notes_on_the_results": {"notes": ["Its levels in HSE06 aren't settled, since not every run finished soundly.", "Counting from the valence-band top, the study from r²SCAN+rVV10's energies, in the same gap, has (+1/0) at 0.63 eV. That study's energy at a charge of +1 isn't plain r²SCAN's, whose self-interaction tends to spread a carrier. The trapped hole's energy is taken from its orbital, as calculated in the same structure without that carrier.", "These further numbers aren't settled. HSE06 has only a state at a charge of 0, and so no level."]}, "run_times": {"this_property": ["Our DFT code, r²SCAN single point, 2 runs (9 atoms): 4 s (36 k-points) and 12 s (128 k-points) on 4 vCPUs.", "Our DFT code, r²SCAN single point with band energies, 3 runs (9 atoms): from 4 s (36 k-points, bands at 13 k-points) to 14 s (64 k-points, bands at 4 k-points) on 4 vCPUs, summing to 32 s.", "Our DFT code, HSE06 single point with band energies (9 atoms, 75 k-points, bands at 1 k-point): 70 s on 16 vCPUs (Intel Xeon).", "Our DFT code, r²SCAN DFPT Γ-point phonons, permittivity and Born charges with their ground state (9 atoms, 72 k-points, further k-points of its own for the field's response): 58 s on 16 vCPUs (AMD EPYC).", "pydefect, finite-size charge corrections, 19 runs: 2 to 8 s each on 4 vCPUs (AMD EPYC), summing to 54 s.", "Its runs, timed or not, include those on the perfect crystal, and the semilocal search for the defect's structures."]}}